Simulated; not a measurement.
{"formula": "RaSrBiFeO6", "space_group": "F-43m", "property": "effective masses", "method": {"name": "r²SCAN+U without spin–orbit coupling or phonons, as the bare bands' conductivity masses, averaged over each edge's carriers at 300 K", "program": "The DFT code and BoltzTraP2 26.3.1", "known_error": "We have no test on magnets, whose masses depend strongly on the functional and the U."}, "notes": ["The distance to the next band is the least at one k-point, among the states within 0.1 eV of the edge.", "The masses are averaged over magnetic domains.", "Spin–orbit coupling on its heavy atoms can change the masses markedly.", "The moments are held in their order, which a real crystal may have lost at 300 K. Another order, even of nearly the same energy, can halve or double a heavy mass.", "These masses can depend strongly on the U, and with the same U two codes differed by a quarter in one of our tests. Real carriers in such a crystal may hop as small polarons, which are left out.", "The remaining notes are on the crystal's structure and ground state.", "Nearly all the compounds of Ra from which the hull is built are copies of like elements' compounds, so a missing competing phase is likelier than usual.", "In our tests on oxides, the gap in r²SCAN with a U missed measured ones by 0.5 eV on average, and was about as often too wide as too narrow.", "r²SCAN+U can choose the wrong magnetic order, or give one to a crystal that really has none."], "caution": "Some of these results are doubtful; see the notes after them.", "structure": {"cell": {"a": 8.248}, "sites": [["Ra", "4a", 0, 0, 0], ["Sr", "4b", 0.5, 0.5, 0.5], ["Bi", "4c", 0.25, 0.25, 0.25], ["Fe", "4d", 0.75, 0.75, 0.75], ["O", "24g", 0.5054, 0.25, 0.25]], "relaxed_in": "r²SCAN+U (U = 2.5 eV on Fe)", "starting_structure": "a guess, made by putting other elements into another crystal's structure, with its cell estimated from like compounds, by learned potentials and a fit to DFT's volumes"}, "values": {"electron_mass_mₑ": 0.25, "electron_density_of_states_mass_mₑ": 0.24, "effective_density_of_conduction_states_at_300_K_per_cm3": 3e+18, "distance_to_the_next_conduction_band_of_its_spin_eV": 1.39, "hole_mass_mₑ": 0.68, "hole_density_of_states_mass_mₑ": 1.8, "effective_density_of_valence_states_at_300_K_per_cm3": 5.9e+19, "distance_to_the_next_valence_band_of_its_spin_eV": 0.54}, "ground_state": {"method": "r²SCAN+U", "program": "dft", "energy_above_hull_meV_per_atom": 29, "magnetic_order": "antiferromagnetic"}, "notes_on_the_results": {"notes": ["The gap of these bands, 0.46 eV, is well under HSE06's, 1.15, but HSE06 can overstate the gaps of such compounds, so either may be the nearer.", "The real crystal may be a metal, without these band edges.", "The magnetic cell is twice as large as the crystal's primitive cell. That folds the bands, so the next band can be the same one, brought from another wavevector.", "The remaining notes are on the crystal's structure and ground state.", "In its magnetic order, a distortion strains the crystal by up to 0.2%, which is averaged out in the structure that is given."]}, "run_times": {"this_property": ["r²SCAN+U single point with band energies, 7 runs (20 atoms, 150 k-points, spin-polarised): from 13 s (bands at 1 k-point) to 1.7 min (bands at 320 k-points) on 16 vCPUs (AMD EPYC), summing to 5.7 min.", "BoltzTraP2, band interpolation and Boltzmann transport (20 atoms, 4 bands, 251 irreducible k-points): 9 s on 4 vCPUs (Intel Xeon).", "Together these used 91 vCPU-minutes."]}}